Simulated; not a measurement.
{"formula": "Sr2Cu3O5", "space_group": "Cmmm", "property": "band gap", "method": {"name": "HSE06, without phonons or spin–orbit coupling", "program": "dft", "known_error": "In our tests on nine magnetic oxides of copper, HSE06's gap was always wider than the measured one, by 1.4 eV on average."}, "notes": ["Whether the gap is direct is judged in the zone of the magnetic cell, which is twice as large as the crystal's primitive cell and folds its bands.", "Excitations within a partly filled d shell can absorb light far below this gap.", "The remaining notes are on the crystal's structure and ground state.", "r²SCAN can choose the wrong magnetic order, or give one to a crystal that really has none."], "caution": "The crystal's structure or ground state is in some doubt; see the notes after the results.", "structure": {"cell": {"a": 3.916, "b": 19.347, "c": 3.473}, "sites": [["Sr", "4i", 0, 0.1017, 0], ["Cu", "2c", 0.5, 0, 0.5], ["Cu", "4j", 0, 0.3009, 0.5], ["O", "2d", 0, 0, 0.5], ["O", "4j", 0, 0.203, 0.5], ["O", "4j", 0, 0.3998, 0.5]], "relaxed_in": "r²SCAN", "starting_structure": "a calculated one from the Materials Project"}, "values": {"band_gap_eV": 2.62, "gap_type": "indirect", "least_direct_gap_eV": 3.11, "sizes_of_the_largest_moments_within_atomic_spheres_μB": {"Cu": 0.67}}, "ground_state": {"method": "r²SCAN", "program": "dft", "energy_above_hull_meV_per_atom": 7, "band_gap_eV": 0.6, "magnetic_order": "antiferromagnetic"}, "notes_on_the_results": {"notes": ["The remaining notes are on the crystal's structure and ground state.", "Learned potentials relaxed some other structures of this formula and put them higher, and DFT didn't calculate them, so one may still be lower."]}, "run_times": {"this_property": ["HSE06 single point with band energies (20 atoms, 30 k-points, bands at 6 k-points, spin-polarised): 6.2 min on 16 vCPUs (Intel Xeon)."]}}